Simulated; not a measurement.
{"formula": "Rb5Au2OCl", "space_group": "Immm", "property": "Bader charges", "method": {"name": "r²SCAN+rVV10, with Bader's analysis of the density", "program": "our DFT code", "known_error": "In our tests on over 100 crystals, our DFT code's and VASP's mean charges of an element differed by 0.01 e in the median, and by about 0.3 e at most, in perchlorates, where our DFT code's match a calculation with all the electrons."}, "notes": ["A Bader charge is not an oxidation state: in a salt it's usually smaller, and in an alloy it also counts how the atoms share the space.", "Our own script averages the atoms' charges, and gives any maximum of the density on a bond between two like atoms of a non-metal or metalloid to those atoms.", "The values leave out spin–orbit coupling."], "caution": "The crystal's structure or ground state is in some doubt; see the notes after the results.", "values": {"mean_charges_e": {"Rb": 0.79, "Au": -0.8, "O": -1.47, "Cl": -0.88}, "mean_basin_volumes_Å3": {"Rb": 28.8, "Au": 51.0, "O": 18.6, "Cl": 45.4}}, "structure": {"cell": {"a": 5.257, "b": 7.44, "c": 16.371}, "sites": [["Rb", "2a", 0, 0, 0], ["Rb", "8l", 0, 0.2482, 0.3827], ["Au", "4i", 0, 0, 0.2064], ["O", "2b", 0, 0.5, 0.5], ["Cl", "2d", 0.5, 0, 0.5]], "relaxed_in": "r²SCAN+rVV10", "starting_structure": "a calculated one from the Alexandria database"}, "ground_state": {"method": "r²SCAN+rVV10", "program": "our DFT code", "energy_above_hull_meV_per_atom": 84, "magnetic_order": "none"}, "notes_on_the_results": {"notes": ["The basins leave out 3% of the cell, where the density is under 0.001 electrons per bohr³.", "The remaining notes are on the crystal's structure and ground state.", "In our tests on compounds of Rh, Ir, Pd, Pt or Au with oxygen or a halogen, so narrow a gap in r²SCAN+rVV10 was typically 45 to 65% narrower than HSE06's, which may itself be too wide."]}, "run_times": {"this_property": ["Our DFT code, r²SCAN+rVV10 single point with Bader charges (9 atoms, 135 k-points): 49 s on 4 vCPUs (Intel Xeon)."]}}